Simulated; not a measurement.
{"formula": "InSe", "space_group": "Fm-3m", "property": "relaxed structure and formation energy", "method": {"name": "r²SCAN", "program": "dft", "known_error": "On compounds other than oxides and halides in our tests, it missed measured formation enthalpies by 0.06 eV per atom and volumes by 1.6% on average. Its competing phases and elements may have used any of our builds. Put on one zero, their energies agreed within 0.13 meV per atom in nine of ten, but about one magnetic run in fifty ended in another state."}, "notes": ["A learned potential took the relaxation's first steps, and DFT finished it. No distortion of lower symmetry was looked for, except any that an order of spins or orbitals brings, so the crystal may be unstable against one.", "The hull is built from a list of measured and predicted phases of these elements, in the same method. Most of those were relaxed by a learned potential and then loosely by DFT, which in a few left the potential's cell as it was.", "The states at the Fermi level are averaged over about 0.1 eV."], "structure": {"cell": {"a": 5.862}, "sites": [["In", "4a", 0, 0, 0], ["Se", "4b", 0.5, 0.5, 0.5]], "relaxed_in": "r²SCAN", "before_relaxation": {"source": "a calculated one from the Materials Cloud three-dimensional crystals database, as copied in the data set Massive Atomic Diversity", "space_group": "Fm-3m", "cell": {"a": 5.811}, "sites": [["In", "4a", 0, 0, 0], ["Se", "4b", 0.5, 0.5, 0.5]]}}, "values": {"formation_energy_eV_per_atom": -0.547, "energy_above_hull_meV_per_atom": 134, "cohesive_energy_eV_per_atom": 3.01, "band_gap_eV": 0.0, "states_at_fermi_level_per_eV_per_atom": 0.51, "unenhanced_sommerfeld_coefficient_mJ_per_K2_per_mol_of_atoms": 1.2, "density_g_per_cm3": 6.39, "volume_Å3_per_atom": 25.18, "magnetic_order": "none", "dimensions_of_bonding": 3, "is_polar": false, "nearest_neighbours_Å": {"In–Se": 2.93}, "neighbours": {"In": "6 Se at 2.93 Å [InSe₆ octahedron]", "Se": "6 In at 2.93 Å"}, "lowest_mixture_of_other_formulas": [{"formula": "In4Se3", "space_group": "Pnnm", "share_of_atoms": 0.553, "formation_energy_eV_per_atom": -0.566, "structure_is_from": "the Materials Project"}, {"formula": "In7Se10", "space_group": "R32", "share_of_atoms": 0.447, "formation_energy_eV_per_atom": -0.688, "structure_is_by_analogy": true}], "energy_above_that_mixture_meV_per_atom": 73}, "measured": ["Measured on InSe (phase not stated): band gap 1.2 eV (approximate).", "Measured on InSe (phase not stated): band gap 1.3 eV (298 K, direct, bulk).", "Measured on InSe (ε and β): band gap 1.25 eV (298 K, direct, approximate).", "Measured on InSe (phase not stated): density 5.55 g/cm³.", "Measured on InSe (rhombohedral, R3m): density 5.53 g/cm³.", "Measured on InSe (phase not stated): formation enthalpy -118 kJ/mol (298.15 K).", "Measured on InSe (rhombohedral, R3m): formation enthalpy -118 kJ/mol (298 K)."], "notes_on_the_results": {"notes": ["Through its 6 Se, In shares edges with 12 In, and corners with 6 In (In–Se–In 180°).", "The formation energy is relative to tetragonal In and trigonal Se.", "The crystal lies 134 meV per atom above another structure of this formula, one from the Materials Project in space group P6_3/mmc. That structure has a formation energy of −0.682 eV per atom and 30.9 Å³ per atom, and is listed with 8 atoms in its primitive cell. On its own mesh of k-points, that structure's gap is 0.9 eV in r²SCAN (a full calculation, which looks between those k-points, may find it up to 1 eV narrower, or closed). The Materials Project or the COD lists a sample in that space group.", "No moments survive from a start with parallel spins."]}, "run_times": {"relaxation_and_ground_state": ["r²SCAN single point, 3 runs (2 atoms): from 3 s (10×10×10 k-mesh, light settings) to 5 s (6×6×6 k-mesh, spin-polarised) on 4 vCPUs, summing to 12 s.", "r²SCAN relaxation, 2 runs (2 atoms, 4 steps): 7 s (12×12×12 k-mesh) and 10 s (16×16×16 k-mesh) on 4 vCPUs.", "r²SCAN single point with band energies (2 atoms, 1,024 k-points, bands at 145 k-points): 5 s on 4 vCPUs (AMD EPYC).", "Together these used 2.3 vCPU-minutes."]}}